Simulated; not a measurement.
{"formula": "SrNi2Al9", "space_group": "P6/mmm", "property": "phonon-limited electrical resistivity", "method": {"name": "Harmonic phonons and their coupling to the electrons by linear response in r²SCAN, without spin–orbit coupling, and then the Boltzmann equation, whose result our own script scales to the converged plasma energy", "program": "dft", "known_error": "In our tests it gave 0.35 to 1.6 times the measured resistivities of 37 compounds, and typically 0.85 times."}, "notes": ["The mesh of phonons stands for a supercell 12 Å wide. The electrons' smearing of 0.4 eV, with which the phonons were calculated, can hide a weak charge-density wave. For the sums over the Fermi surface, the phonons and their coupling were interpolated onto a much denser mesh.", "The resistivity that is given without an axis is the inverse of the conductivity's mean over directions, the mean free path is a mean too, and the plasma energy a root mean square.", "In our tests on 20 superconductors, λ in r²SCAN was typically 1.5 times the value inferred from experiment."], "caution": "Some of these results are doubtful; see the notes after them.", "structure": {"cell": {"a": 7.873, "c": 3.911}, "sites": [["Sr", "1a", 0, 0, 0], ["Ni", "2c", "1/3", "2/3", 0], ["Al", "3f", 0.5, 0, 0], ["Al", "6m", 0.2128, 0.4256, 0.5]], "relaxed_in": "r²SCAN", "starting_structure": "a calculated one from the Materials Project"}, "values": {"resistivity_300K_microohm_cm": 20, "resistivity_by_axis_300K_microohm_cm": {"a": 24, "c": 15}, "resistivity_rise_300K_percent_per_K": 0.38, "resistivity_77K_microohm_cm": 2.6, "resistivity_of_8nm_wire_along_best_of_three_axes_300K_microohm_cm": 29, "current_weighted_mean_free_path_300K_nm": 10, "drude_lifetime_300K_fs": 14, "electronic_thermal_conductivity_by_wiedemann_franz_300K_W_per_m_K": 36, "plasma_energy_eV": 4.2, "plasma_energy_by_axis_eV": {"a": 3.9, "c": 4.8}, "root_mean_square_fermi_speed_1e6_m_per_s": 0.64, "states_of_both_spins_at_fermi_level_per_eV_per_atom": 0.29, "electron_phonon_coupling_lambda": 0.34, "transport_electron_phonon_coupling": 0.32, "phonon_energy_below_which_half_of_the_transport_coupling_lies_meV": 23, "phonon_energy_below_which_half_of_the_resistivity_at_77K_lies_meV": 13}, "ground_state": {"method": "r²SCAN", "program": "dft", "energy_above_hull_meV_per_atom": 0, "magnetic_order": "none"}, "notes_on_the_results": {"notes": ["In μΩ cm, the resistivity is 1207 times the transport coupling, λ_tr, over the square of the plasma energy in eV, times 0.93 for how fully 300 K excites the phonons, and times 1.00 for the rest: the current favours the states that scatter least, and the bands change within kT of the Fermi level. The rise with temperature and the value at 77 K are by Ziman's formula, which at 77 K lay 10 to 80% above the full Boltzmann equation in our tests.", "The wire is a square one along c, the best of three directions at right angles, whose walls scatter every electron diffusely. Wires in other directions may differ: in our two tests on cubic metals, they gave up to 7% more in NiAl, and about twice as much in ReO₃.", "The mean free path isn't scaled to the converged plasma energy, and its convergence with the mesh for the Fermi surface wasn't checked. With an eighth of the points on the mesh for the Fermi surface, the resistivity comes out within 1%, and the wire's differs by under 1%. The full mesh's density of states is within 3% of the converged one. The phonons' own mesh wasn't refined. At q = (0, 0, 0.5) and q = (0.5, 0, 0.5) in the reciprocal axes of the cell that is given, where a distortion would double the primitive cell, the phonons are merely interpolated, so an instability there could be missed."]}, "run_times": {"this_property": ["r²SCAN single point, 2 runs (12 atoms): 5 s (54 k-points) and 10 s (637 k-points) on 4 vCPUs (AMD EPYC).", "r²SCAN relaxation (12 atoms, 250 k-points, 3 steps): 6 s on 16 vCPUs (AMD EPYC).", "r²SCAN DFPT electron–phonon coupling with its ground state, Boltzmann resistivity and Eliashberg equations (12 atoms, 324 k-points, 12-point q-mesh, 6,144-point fine k- and q-mesh): 16 min on 60 vCPUs (Intel Xeon).", "Together these used 16 vCPU-hours."]}}